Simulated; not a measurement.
{"material": "amorphous Ti₆₀Pb₄₀ oxide", "nominal_atomic_percent": {"O": 61.54, "Pb": 15.38, "Ti": 23.08}, "how_its_cells_were_made": "The learned potential PET-MAD-S 1.6 cooled 6 melts of about 100 atoms (starting temperature 3100 to 3700 K) at 69 to 81 K/ps, with its pressure corrected to DFT's, to 45% of their starting temperature, and then to 300 K in a few ps. VASP, in r²SCAN+rVV10 without spin, then relaxed each glass's atoms and volume at 0 K. Springs kept the hot anions from pairing. So fast a quench leaves more disorder than a real glass has, and the composition may really crystallise or unmix.", "cell": "Number 6 of 6. One cell's values scatter about the glass's.", "atoms_in_the_cell": {"O": 61, "Pb": 15, "Ti": 23}, "structure": {"method": "A learned potential's quench, last relaxed in r²SCAN+rVV10 by our DFT code.", "cubic_cell_side_angstrom": 11.38, "positions_angstrom": {"O": [[10.54, 3.76, 9.94], [5.87, 5.92, 0.64], [10.99, 11.35, 3.03], [8.5, 8.87, 8.27], [8.4, 9.5, 3.21], [4.49, 4.81, 7.54], [8.7, 5.09, 0.23], [7.89, 2.84, 5.31], [8.22, 10.52, 10.28], [7.71, 0.3, 7.17], [6.85, 9.34, 5.67], [5.68, 3.89, 5.08], [10.64, 1.81, 5.04], [2.21, 5.03, 6.44], [1.95, 4.31, 9.18], [4.04, 6.02, 9.73], [3.46, 1.03, 8.87], [3.35, 11.37, 1.79], [9.52, 2.1, 7.39], [0.43, 5.41, 0.86], [5.79, 9.08, 10.25], [5.86, 0.22, 0.47], [7.37, 5.71, 4.04], [1.75, 2.31, 11.25], [1.08, 10.66, 9.37], [10.59, 2.95, 1.21], [6.77, 2.55, 2.59], [1.1, 1.77, 8.6], [1.63, 10.07, 4.02], [0.5, 4.96, 4.24], [7.18, 6.98, 9.32], [3.37, 9.69, 10.56], [1.57, 0.34, 6.21], [8.8, 0.63, 1.03], [6.35, 4.79, 9.76], [0.73, 8.45, 10.43], [7.01, 0.56, 4.8], [1.78, 1.18, 3.75], [1.56, 7.6, 5.12], [4.06, 6.26, 5.14], [1.86, 9.19, 1.6], [6.96, 5.66, 7.02], [8.09, 7.86, 0.05], [9.79, 10.86, 5.54], [2.81, 9.66, 7.87], [11.01, 8.16, 2.95], [9.4, 4.97, 5.74], [5.47, 10.56, 8.02], [3.13, 4.25, 4.04], [4.32, 3.06, 10.19], [4.51, 1.7, 3.83], [9.35, 7.84, 5.33], [3.46, 4.69, 0.88], [4.42, 11.21, 5.68], [3.45, 2.46, 6.24], [2.29, 6.75, 2.85], [4.88, 7.76, 7.94], [11.18, 8.88, 7.58], [1.89, 7.08, 8.27], [0.79, 11.26, 0.69], [7.47, 1.97, 10.02]], "Pb": [[9.27, 1.94, 2.72], [9.68, 10.74, 8.28], [8.58, 3.64, 8.84], [1.57, 3.63, 2.23], [4.82, 9.65, 1.0], [9.81, 9.69, 1.52], [11.05, 1.43, 10.67], [5.16, 5.58, 3.16], [9.78, 6.21, 3.66], [3.78, 8.45, 5.82], [2.2, 6.67, 0.48], [5.49, 2.11, 8.51], [9.65, 7.12, 7.44], [11.31, 3.69, 6.28], [4.57, 1.89, 1.43]], "Ti": [[2.05, 5.88, 4.59], [2.02, 0.28, 8.04], [8.59, 9.43, 4.92], [3.93, 4.21, 5.74], [7.35, 6.15, 11.04], [6.24, 10.9, 6.26], [2.46, 2.59, 9.69], [7.59, 4.77, 5.51], [1.22, 8.76, 8.58], [1.67, 11.12, 2.4], [7.57, 8.78, 9.91], [8.8, 1.33, 5.98], [10.43, 4.45, 0.2], [4.51, 9.35, 8.88], [1.32, 8.34, 3.35], [1.62, 9.86, 11.15], [6.27, 2.2, 4.22], [4.68, 4.82, 10.91], [5.79, 6.07, 8.35], [3.24, 1.07, 5.08], [2.77, 5.51, 8.2], [7.52, 0.57, 11.16], [0.14, 0.24, 4.76]]}}, "density": {"method": "The volume that VASP's r²SCAN+rVV10 gave after the learned potential's quench.", "known_error": "It was 4% from the measured density (root mean square) in 45 oxide glasses and dense films.", "g_per_cm3": 5.84}, "thermal_conductivity": {"method": "Calculated by the harmonic theory of Allen and Feldman, in r²SCAN+rVV10 without spin, by our plane-wave PAW DFT code. That relaxed the cell's atoms again at its volume, to 0.003 eV/Å, and found its force constants by perturbation theory, at 500 eV and Γ. They were interpolated to 4×4×4 wavevectors, with the long-ranged forces of the Born charges. A mode's diffusivity sums its couplings to the others by the heat flux, and we gave that sum's delta function a Gaussian's standard deviation of 0.98 meV, which is four spacings of the lower half of the modes. The modes have Bose–Einstein statistics, and the structure is frozen at every temperature. Anharmonicity, the long free paths of sound waves, any electrons' heat and a film's interfaces are left out.", "known_error": "It usually reads low, and it failed its check on films. For about 55 bulk oxide glasses at room temperature, it gave a median 0.8 of the measured value, and 0.65 to 1.1 for eight in ten. About a quarter of those were measured as diffusivities, which we multiplied by our own heat capacities. For 19 oxide and nitride films the median was 0.8 too, but that range was 0.5 to 1.6, and it predicted the changes between one laboratory's films no better than assuming none. In–Zn and In–Ga–Zn oxides read 0.45 to 0.75, and no oxide of Hf or Zr could be checked. Other temperatures are nearly unchecked, and the cold values can be much lower still, as Si₃N₄'s was at 100 K.", "at_300_k_w_per_m_k": 0.627, "along_x_y_and_z_at_300_k_w_per_m_k": [0.642, 0.667, 0.571], "by_temperature_w_per_m_k": {"100 K": 0.307, "150 K": 0.428, "200 K": 0.516, "250 K": 0.58, "300 K": 0.627, "400 K": 0.686, "500 K": 0.719, "600 K": 0.74}}, "dielectric_response": {"method": "Perturbation theory in r²SCAN+rVV10 by our DFT code, on a shifted 2×2×2 mesh, with the ions' part from the harmonic modes at Γ. One soft mode can dominate that part in a cell.", "known_error": "These weren't themselves checked against measurements. In 356 oxide cells both constants were a median 2% above those of a method in VASP, whose static constant erred by about 25% against measured oxides. That one was 1.6 to 1.8 times too high for five of nine films with much La or Zr, and only 0.4 to 0.6 of the four highest measured constants, those of Nb₂O₅, SrTa₂O₆, LaLuO₃ and a bismuth borate.", "electronic_dielectric_constant": 4.95, "static_dielectric_constant": 25.1, "mean_born_charges_e": {"O": -2.58, "Pb": 3.27, "Ti": 4.7}}, "run_times": ["r²SCAN+rVV10 relaxation, perturbation theory with a field and Allen–Feldman sums in our DFT code (99 atoms): 700 s on 16 vCPUs (AMD EPYC)."]}